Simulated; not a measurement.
{"formula": "GeS2", "space_group": "P2_1/c", "property": "relaxed structure and ground state", "method": {"name": "BEEF-vdW", "program": "VASP 6.6.1", "in_general": "The crystal is relaxed with density functional theory in VASP, a plane-wave PAW code, using BEEF-vdW, a nonlocal van der Waals functional that was trained on molecules, solids and surfaces, with spin. DFT starts from a learned potential's guess (PET-MAD or PET-OMat) where that lies near the starting structure, and from the starting structure too where the guess goes far. A few collinear magnetic orders are tried wherever a moment survives, and the relaxation keeps the starting symmetry unless such an order lowers it. All this is at 0 K, for perfectly ordered crystals, without zero-point energy, spin–orbit coupling or a Hubbard U. VASP gives the energies, forces and stresses, and our own optimiser moves the atoms and the cell, with the stress corrected for the finite cutoff."}, "structure": {"cell": {"a": 6.899, "b": 16.546, "c": 12.258, "beta": 91.22}, "sites": [["Ge", "4e", 0.1662, 0.1518, 0.2752], ["Ge", "4e", 0.1602, 0.693, 0.779], ["Ge", "4e", 0.3415, 0.1548, 0.7196], ["Ge", "4e", 0.332, 0.505, 0.7083], ["S", "4e", 0.0847, 0.1693, 0.6054], ["S", "4e", 0.1538, 0.6788, 0.2178], ["S", "4e", 0.1645, 0.61, 0.6335], ["S", "4e", 0.2228, 0.0379, 0.3712], ["S", "4e", 0.2722, 0.1082, 0.1116], ["S", "4e", 0.3403, 0.247, 0.8538], ["S", "4e", 0.3474, 0.0309, 0.7959], ["S", "4e", 0.4107, 0.6714, 0.8961]], "relaxed_in": "BEEF-vdW", "starting_structure": "a measured one from the Crystallography Open Database", "before_relaxation": {"space_group": "P2_1/c", "cell": {"a": 6.72, "b": 16.101, "c": 11.436, "beta": 90.88}, "sites": [["Ge", "4e", 0.157, 0.1531, 0.2787], ["Ge", "4e", 0.1734, 0.6927, 0.7777], ["Ge", "4e", 0.3286, 0.1514, 0.7202], ["Ge", "4e", 0.3396, 0.5026, 0.7057], ["S", "4e", 0.0728, 0.1681, 0.6], ["S", "4e", 0.1687, 0.6773, 0.2141], ["S", "4e", 0.1767, 0.6091, 0.6236], ["S", "4e", 0.221, 0.037, 0.3774], ["S", "4e", 0.2708, 0.1126, 0.1067], ["S", "4e", 0.3274, 0.2436, 0.8631], ["S", "4e", 0.3339, 0.0255, 0.7989], ["S", "4e", 0.4211, 0.6684, 0.902]]}}, "values": {"volume_Å3_per_atom": 29.14, "density_g_per_cm3": 2.6, "formation_energy_eV_per_atom": -0.345, "band_gap_eV": 2.28, "least_direct_gap_eV": 2.28, "magnetic_order": "none"}, "measured": ["Measured at an unlisted temperature: a = 6.720 Å, b = 16.101 Å, c = 11.436 Å and β = 90.88° (Dittmar and Schäfer, Acta Crystallographica B 31, 2060, 1975; COD 2106673). The relaxed volume is 13.1% larger. In the measured cell, the relaxed fractional coordinates put every atom within 0.15 Å of its measured place."], "notes_on_the_results": {"notes": ["Relaxed GeS₂: space group P2_1/c, 48 atoms in the primitive cell, 29.14 Å³ per atom, 2.60 g/cm³", "Neighbours: Ge1, Ge2, Ge3 and Ge4 have 4 S at 2.24 to 2.27 Å [GeS₄ tetrahedron, angles 98 to 116°]. S1, S2, S3, S4, S5, S6, S7 and S8 have 2 Ge at 2.24 to 2.27 Å (82 to 103° apart). The shortest Ge–Ge distance is 2.96 Å.", "The strongest bonds, judged by their lengths, form layers, and the shortest contact between those is S–S at 3.73 Å.", "DFT ends in this structure both from the starting structure and from a learned potential's guess.", "Formation energy: −0.345 eV per atom, from Ge (space group Fd-3m) and orthorhombic S₈ (space group Fddd).", "Magnetism: no moments survive from a start with parallel spins.", "Band gap (BEEF-vdW): 2.28 eV, direct, at Γ. The valence bands are as high at the zone-boundary point k = (0, 0, 0.5), to within 0.01 eV. Here k is in the reciprocal axes of the conventional cell."]}, "run_times": {"this_calculation": ["The learned potential PET-MAD, first guess at the structure, which DFT may not use (48 atoms): 14 s on 4 vCPUs (Intel Xeon).", "VASP, BEEF-vdW single point, 2 runs (48 atoms, spin-polarised, light settings): 3.5 min (4 k-points) and 4.2 min (6 k-points) on 32 vCPUs (Intel Xeon).", "The learned potential PET-OMat, finite-difference Hessian to precondition DFT's relaxation, 4 runs (48 atoms): 17 to 20 s each on 4 vCPUs (AMD EPYC), summing to 73 s.", "VASP, BEEF-vdW relaxation, 4 runs (48 atoms): from 15 min (4 k-points, 5 steps) to 29 min (16 k-points, 3 steps) on 32 vCPUs, summing to 89 min.", "VASP, BEEF-vdW single point with band energies (48 atoms, 8 k-points, bands at 37 k-points): 26 min on 32 vCPUs (AMD EPYC).", "Together these used 66 vCPU-hours."]}}